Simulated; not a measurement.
{"title": "Selective deposition: binding and first reactions of Hf(NEtMe)₄ [tetrakis(ethylmethylamido)hafnium] on TiN(111), with a full layer of O in the places of the next N, and H on one O in three", "notation": "A star marks what is bound to the surface. NEtMe is ethylmethylamido.", "series": [{"series": "Selective deposition: Hf(NEtMe)₄ [tetrakis(ethylmethylamido)hafnium] on each surface", "what_changes": "the surface"}, {"series": "Selective deposition: each precursor on TiN(111), with a full layer of O in the places of the next N, and H on one O in three", "what_changes": "the precursor"}], "method": {"slab": "The slab was cut from the bulk crystal, with 7 atomic layers, of which 4 are Ti. The lowest 3 are held at the bulk's places. A held layer of O covers its back. Its pattern was then repeated in a wider cell. For this record DFT relaxed all but the 84 held atoms of the slab's 196 (Ti₈₄N₆₃H₇O₄₂), in a periodic cell of 13.69 by 13.69 Å at 120° (1.62 nm²) that is 32.5 Å high.", "dft": "Plane-wave PAW DFT, with a cutoff of 540 eV (around which the plane waves fade out), a 3×3 mesh of k-points shifted from Γ by 0.5 and 0.5 of a step, Gaussian smearing of 0.2 eV and a dipole correction. Each gas is one molecule in a box, at the same cutoff. Structures were converged on r²SCAN+rVV10's own forces, to 0.03 eV/Å unless a doubt says otherwise, by our optimiser, in which a learned potential only chooses the next point. Each energy is then a single point with a search for lower electronic states, magnetic ones included. The values in optB88-vdW, rev-vdW-DF2 and RPBE are such single points on r²SCAN+rVV10's structures, and not those methods' own minima or saddles. RPBE has no dispersion term, so can put a state that dispersion binds, as it does a large adsorbed molecule, far too high.", "search_for_poses": "Poses of the whole molecule were proposed by the learned potential PET-MAD-S 1.6.0 and another learned potential, from 480 starts and by brief heating. DFT relaxed 13 of the lowest. The bound state is the lowest that stayed whole, of those and of the reactions' own starts, and a lower one may exist.", "search_for_reactions": "The sorts of reaction were chosen by rule, from the molecule's groups and the face's sites. Each was searched with the potential PET-MAD (PET-MAD-S 1.6, learned from r²SCAN without spin), with D3(BJ) added, from many docked starts at a few sites of each kind and from the lowest poses, by climbing from half-made bonds and by driving them. DFT followed the likeliest paths of the likeliest sorts, going by their tops and by how firmly their products are held. A product is its own path's, and a lower one may lie at another site. No barrier was searched for between the gas, the bound state and a path's own start. A lower path, or another reaction altogether, may exist.", "states": "All of these are r²SCAN+rVV10's, unless a key names another method. An atom's number is its place in the cell, and a bonded neighbour is any atom within about 1.3 times the sum of the covalent radii, which at a saddle can be a mere contact. Energies count from the surface before the step, with any arriving gas far away. An imaginary wavenumber is from DFT's curvature along a direction that the optimiser's model gave, so its size is a lower limit. Where a molecule has no bound empty level, its LUMO is a state of its box. The dipole is the whole cell's, and is positive where its positive end is on top. Positions are those of the molecule and the atoms that hold it, with the vacuum along +z."}, "known_errors": ["This method's transition states missed our check against measurements: r²SCAN+rVV10 put 18 of 19, mostly of small molecules on silicon and metals, lower against the gas than experiments do, and was off by 0.38 eV on average (76% of their mean size, or 3.7 decades in a rate at 250 °C), and rev-vdW-DF2 by 0.30 eV (59%). A second check judged r²SCAN+rVV10's mean errors by pass marks that we fixed beforehand. Its measurements are mostly of small molecules, and its desorptions mostly of weakly bound ones, near 200 K. The 55 free-energy barriers to desorption from metals were 22% off, mostly too high, which passes, but is no better than guessing one value for all (rev-vdW-DF2 was 30% off, mostly too low, and misses). Without Au and Ag r²SCAN+rVV10's error is 32%, which would miss. The 31 on bare oxides and graphite were 18% off, which passes (rev-vdW-DF2 was 29% off, and misses). The 20 prefactors of desorption were 1.5 decades off, mostly too high, which only just passes, but is no better than guessing one value for all. The 16 free-energy barriers to a first reaction on metals were 26% off, mostly too low, which misses (rev-vdW-DF2 was 26% off, mostly too low, and misses). The 14 free-energy barriers to a layer's decomposition on metals were 51% off, mostly too high, which misses, and is no better than guessing one value for all (rev-vdW-DF2 was 50% off, and misses). The worst was four times too high, in a perfect layer that left its fragments no free site, and 3 more layers gave no value. The 10 chances that a precursor reacts at a collision were 4.2 decades off, too high in 8, which misses, and is no better than guessing one value for all (rev-vdW-DF2 was 4.0 decades off, too high in 8, and misses). About half of those references are our estimates from the dose that saturates a face, whereas the calculation is for its best site. The 12 chances that H₂ or CH₄ reacts at a collision with a metal were 1.6 decades off, too high in 12, which passes (rev-vdW-DF2 was 1.0 decades off, too high in 10, and passes). The 43 full layers' densities were 27% off, which misses. On metals the outcome was right for 42 of 43 molecules that react on heating, and 18 of 27 that leave whole, which misses. Another 5 of its slowest cases hadn't ended. No rate was checked for a precursor of Mo, Ru or Hf, on a native oxide, or for any precursor on a layer.", "In r²SCAN+rVV10, 39 bound states moved by 0.02 eV on average (1% of the binding), and by 0.2 eV at most. The tops of 34 fastest reactions moved by 0.11 eV (11% of the barrier): four were lower by 0.1 to 0.5 eV, and three were higher, the worst by 0.8 and 1.2 eV. Once a slower reaction's top fell by 0.5 eV, which made it the fastest. Both searches share their potentials and their rules for sites, so they can miss the same path.", "Outside the rates, energies are electronic ones, extrapolated to no smearing, with no zero-point, thermal or entropy terms and no spin–orbit coupling. They hold for this slab and coverage, and the slab's size wasn't varied for this case.", "The face is one ideal slab, without steps, defects or impurities other than any that its description names, and it carries one such molecule in each cell.", "These are calculated steps on ideal slabs, and no forecast of whether or where a film grows, even where the methods agree. A rule that we built on such steps called 22 of 50 published cases of selective deposition rightly (44%), where always saying “no selectivity” gets 25.", "Our oxidised TiN ends in a closed, ordered layer, in which each O is bonded to three Ti, with no terminal OH or open Ti. In r²SCAN+rVV10 at 250 °C, eight inhibitors reacted 3 to 26 decades more slowly on it than on our amorphous TiO₂, so a real, disordered oxide on TiN may be far more reactive."], "doubts": ["The full, ordered layer is an idealised ending."], "binding": {"value": {"quantity": "adsorption energy, which is negative where it binds. With its sign turned it's the barrier to desorption, if none lies in the way of adsorption", "eV": {"r²SCAN+rVV10": -1.27, "optB88-vdW": -1.43, "rev-vdW-DF2": -1.06, "RPBE": 0.82}, "agreement": "The slab's 3 methods with dispersion agree on the sign, and span 0.37 eV, or 29% of r²SCAN+rVV10's value. RPBE, without dispersion, has the opposite sign to r²SCAN+rVV10."}, "held_by": "1 hydrogen bond between its N and the face's H", "shortest_distances_Å": {"its N to the face's H": 1.81}, "its_most_stretched_bond": "Hf–N, by 3%", "states": {"the surface alone": {"bonded_neighbours_Å": {"H155": "O148 0.96"}, "bader_charges_e": {"H155": 0.61}, "work_function_eV": 3.53, "dipole_e_Å": 2.15}, "the free molecule": {"bonded_neighbours_Å": {"Hf197": "N212 2.03, N200 2.04, N236 2.05, N224 2.05", "N212": "C211 1.45, C213 1.45, Hf197 2.03"}, "bader_charges_e": {"Hf197": 2.41, "N212": -1.27}, "homo_lumo_gap_eV": {"r²SCAN+rVV10": 4.32}}, "the bound molecule": {"bonded_neighbours_Å": {"H155": "O148 1.01", "Hf197": "N224 2.03, N200 2.04, N236 2.05, N212 2.10, C213 2.81", "N212": "C211 1.46, C213 1.47, Hf197 2.10"}, "bader_charges_e": {"H155": 0.61, "Hf197": 2.4, "N212": -1.27, "sum over the atoms from the gas": 0.1}, "work_function_eV": 3.35, "dipole_e_Å": 2.31}}, "vibrations": {"method": "r²SCAN+rVV10, harmonic, with imaginary wavenumbers written as negative", "moving_atoms": "C12H33HfN4", "zero_point_energy_less_the_reactants_eV": 0.06, "wavenumbers_per_cm": [3124, 3110, 3099, 3096, 3093, 3090, 3087, 3080, 3071, 3065, 3065, 3039, 3036, 3019, 3013, 3010, 3008, 3006, 2998, 2997, 2978, 2972, 2959, 2953, 2942, 2929, 2927, 2925, 2913, 2911, 2910, 2882, 2668, 1520, 1518, 1510, 1507, 1506, 1504, 1502, 1501, 1494, 1489, 1487, 1485, 1483, 1479, 1477, 1475, 1469, 1461, 1459, 1458, 1444, 1438, 1435, 1431, 1403, 1397, 1392, 1390, 1379, 1376, 1374, 1374, 1353, 1351, 1297, 1296, 1236, 1229, 1224, 1222, 1178, 1169, 1163, 1162, 1137, 1133, 1129, 1116, 1113, 1110, 1101, 1100, 1088, 1082, 1066, 1060, 1054, 1036, 1028, 1008, 1001, 991, 893, 888, 878, 873, 818, 813, 801, 794, 583, 566, 523, 491, 452, 422, 399, 391, 355, 325, 312, 294, 285, 279, 277, 252, 247, 240, 238, 231, 229, 216, 201, 193, 183, 179, 171, 163, 144, 134, 127, 122, 121, 110, 105, 101, 87, 79, 70, 67, 66, 48, 42, 33, 22, 18, 11]}, "positions_Å": "O148 7.81 1.13 15.41; H155 7.77 1.17 16.42; Hf197 9.17 1.58 19.21; C198 9.39 5.58 19.04; C199 9.70 4.48 18.02; N200 10.19 3.24 18.61; C201 11.61 3.33 18.93; H202 8.58 5.28 19.71; H203 10.26 5.82 19.65; H204 9.08 6.50 18.54; H205 10.44 4.85 17.31; H206 8.80 4.26 17.43; H207 12.00 2.36 19.25; H208 12.19 3.66 18.05; H209 11.83 4.05 19.72; C210 7.02 -1.23 18.14; C211 6.39 0.15 18.14; N212 7.37 1.23 18.18; C213 6.68 2.52 18.30; H214 7.58 -1.40 19.05; H215 7.69 -1.36 17.28; H216 6.23 -1.98 18.06; H217 5.75 0.27 17.25; H218 5.71 0.25 19.00; H219 6.24 2.85 17.35; H220 7.37 3.32 18.61; H221 5.89 2.48 19.06; C222 10.40 -2.35 18.48; C223 10.59 -0.86 18.17; N224 10.46 0.02 19.33; C225 11.41 -0.27 20.39; H226 9.53 -2.49 19.12; H227 11.27 -2.77 18.99; H228 10.23 -2.92 17.57; H229 11.58 -0.70 17.70; H230 9.86 -0.56 17.41; H231 11.25 -1.26 20.84; H232 11.32 0.47 21.18; H233 12.44 -0.25 20.01; C234 7.59 -0.06 21.55; C235 8.16 1.21 22.15; N236 8.87 2.03 21.18; C237 9.42 3.20 21.86; H238 7.09 -0.65 22.31; H239 8.39 -0.67 21.12; H240 6.86 0.17 20.77; H241 8.84 0.95 22.97; H242 7.35 1.80 22.61; H243 10.09 2.90 22.68; H244 8.63 3.82 22.29; H245 9.99 3.82 21.16"}, "reactions": [{"sort": "exchange of its NEtMe with the face's O–H", "equation": "O–H* + Hf(NEtMe)₄ → O–Hf(NEtMe)₃* + HNEtMe, with further changes of bonds", "reacting_bonds": {"where_the_path's_search_began": "at an O atom bonded to three Ti, with the proton of a neighbour, an OH bonded to three Ti", "bonds_to_form": ["H158–N236", "Hf197–O162"], "bonds_to_break": ["O151–H158"], "bonds_free_to_break_or_stay": ["Hf197–N236"]}, "outcome": "No barrier was found along this path. DFT followed it downhill to the reacted state. It starts 0.10 eV below the reactants apart, with the gas's nearest atom 2.8 Å from one of the surface's. The product has a lower form, which a learned potential found and DFT relaxed, and the way to it wasn't calculated.", "doubts": ["Some of these results are doubtful; see the notes after them."], "values": [{"quantity": "energy of the path's last minimum, from the reactants apart. It lies near or above the products apart, and no barrier between the two is known", "eV": {"r²SCAN+rVV10": -3.08, "optB88-vdW": -3.2, "rev-vdW-DF2": -2.74, "RPBE": 0.19}, "agreement": "The slab's 3 methods with dispersion agree on the sign, and span 0.46 eV, or 15% of r²SCAN+rVV10's value. RPBE, without dispersion, has the opposite sign to r²SCAN+rVV10."}, {"quantity": "reaction energy with the by-product in the gas, from the reactants apart", "eV": {"r²SCAN+rVV10": -3.89, "optB88-vdW": -3.9, "rev-vdW-DF2": -3.58, "RPBE": -1.85}, "agreement": "The slab's 3 methods with dispersion agree on the sign, and span 0.32 eV, or 8% of r²SCAN+rVV10's value. RPBE, without dispersion, has the same sign as r²SCAN+rVV10."}, {"quantity": "the same, with the product in its settled form", "eV": {"r²SCAN+rVV10": -4.04, "optB88-vdW": -4.06, "rev-vdW-DF2": -3.74, "RPBE": -2.11}, "agreement": "The slab's 3 methods with dispersion agree on the sign, and span 0.32 eV, or 8% of r²SCAN+rVV10's value. RPBE, without dispersion, has the same sign as r²SCAN+rVV10."}], "states": [{"state": "the path's start", "is": "no minimum, but the point from which DFT's free relaxation began, as the potential's search placed it", "energy_eV": -0.1, "lengths_Å": {"H158–N236": 3.47, "Hf197–O162": 4.44, "O151–H158": 0.96, "Hf197–N236": 2.05}}, {"state": "the path's end", "is": "a minimum", "energy_eV": -3.08, "lengths_Å": {"H158–N236": 1.07, "Hf197–O162": 2.06, "O151–H158": 1.53, "Hf197–N236": 2.23}, "bonded_neighbours_Å": {"O151": "Ti139 2.01, Ti131 2.01, Ti141 2.02", "H158": "N236 1.07", "O162": "Hf197 2.06, Ti134 2.19, Ti128 2.21, Ti141 2.23", "Hf197": "O162 2.06, N212 2.08, N200 2.21, N236 2.23, N224 2.25, C213 2.84", "N236": "H158 1.07, C237 1.49, C235 1.49, Hf197 2.23"}, "bader_charges_e": {"O151": -1.29, "H158": 0.51, "O162": -1.38, "Hf197": 2.53, "N236": -1.21}, "work_function_eV": 2.09, "dipole_e_Å": 3.44, "other_bonds_since_the_reactants": "H157–N200 and H160–N224 formed, and O150–H157 and O153–H160 parted"}, {"state": "the surface after the step", "is": "a minimum", "lengths_Å": {"Hf197–O162": 2.04}, "bonded_neighbours_Å": {"O151": "Ti139 1.96, Ti131 1.97, Ti141 1.99", "O162": "Hf197 2.04, Ti134 2.13, Ti128 2.13, Ti141 2.14", "Hf197": "O162 2.04, O153 2.12, O174 2.19, N212 2.05, N200 2.35, N224 2.45"}, "bader_charges_e": {"O151": -1.23, "O162": -1.35, "Hf197": 2.58}, "work_function_eV": 2.82, "dipole_e_Å": 2.78, "other_bonds_since_the_reactants": "O153–Hf197, H157–N200, H160–N224 and O174–Hf197 formed, and O150–H157 and O153–H160 parted"}, {"state": "the leaving gas", "is": "a molecule of C₃H₉N", "lengths_Å": {"H158–N236": 1.01}, "bonded_neighbours_Å": {"H158": "N236 1.01", "N236": "H158 1.01, C237 1.45, C235 1.45"}, "bader_charges_e": {"H158": 0.33, "N236": -1.03}, "homo_lumo_gap_eV": {"r²SCAN+rVV10": 5.16}}, {"state": "the settled product", "bonded_neighbours_Å": {"O151": "Ti139 1.96, Ti131 1.96, Ti141 1.99", "O162": "Hf197 2.09, Ti134 2.10, Ti128 2.11, Ti141 2.12", "Hf197": "N212 2.04, N224 2.36, N200 2.38, O153 2.05, O162 2.09, O174 2.19"}, "bader_charges_e": {"O151": -1.22, "O162": -1.35, "Hf197": 2.58}, "work_function_eV": 2.85, "dipole_e_Å": 2.76}], "positions_Å": {"the surface after the step": "Ti128 -7.52 8.47 14.17; Ti131 -2.60 10.16 14.31; Ti134 -4.51 7.92 14.18; Ti139 -3.59 12.98 14.35; Ti141 -5.55 10.72 14.29; O151 -3.91 11.27 15.26; O153 -4.97 6.30 15.40; H157 -8.33 8.95 16.71; H160 -6.29 4.69 16.85; O162 -5.88 8.95 15.44; O174 -7.73 6.79 15.44; Hf197 -6.12 7.43 16.78; C198 -8.72 7.61 19.74; C199 -9.06 8.06 18.33; N200 -7.92 8.67 17.62; C201 -7.52 9.96 18.21; H202 -7.82 6.99 19.74; H203 -8.54 8.46 20.40; H204 -9.54 7.02 20.16; H205 -9.89 8.78 18.36; H206 -9.41 7.23 17.71; H207 -6.83 10.47 17.54; H208 -8.40 10.61 18.34; H209 -7.02 9.81 19.17; C210 -5.07 8.48 20.83; C211 -4.77 7.53 19.67; N212 -4.94 8.07 18.33; C213 -4.12 9.26 18.13; H214 -6.10 8.84 20.80; H215 -4.41 9.35 20.83; H216 -4.93 7.96 21.78; H217 -3.74 7.17 19.79; H218 -5.42 6.66 19.79; H219 -4.43 10.09 18.77; H220 -4.16 9.60 17.10; H221 -3.06 9.04 18.35; C222 -8.33 4.36 18.30; C223 -6.89 4.52 18.76; N224 -6.04 5.17 17.73; C225 -4.62 4.80 18.00; H226 -8.38 3.64 17.48; H227 -8.74 5.32 17.96; H228 -8.95 4.00 19.12; H229 -6.83 5.11 19.68; H230 -6.48 3.54 18.99; H231 -3.94 5.39 17.38; H232 -4.46 3.74 17.77; H233 -4.40 4.98 19.05"}, "notes_on_the_results": {"doubts": ["By the path's end, H157–N200 and H160–N224 formed, and O150–H157 and O153–H160 parted too. The energies include that."]}}], "rates": {"about": "Rates are by transition-state theory, from each named method's energies on r²SCAN+rVV10's structures, with a value for each temperature. The spread is the range of the methods' logarithms. rev-vdW-DF2 and optB88-vdW are close kin, so their agreement shows little. Gases are ideal, with their translation, rigid rotation, symmetry number and spin. Calculated vibrations are r²SCAN+rVV10's harmonic ones, of the whole molecule and of the surface's light atoms that it engages. A small imaginary one counts as real, and any under 50 cm⁻¹ is raised to that. Every site is taken to cover 0.2 nm², to match the calculated one, to ignore its neighbours and to trap each molecule that strikes it while it's empty. Desorption follows from that by detailed balance. “At once” marks a constant over kT/h, about 10¹³ s⁻¹, where this theory fails and no spread is given. A reaction's rate is how fast an unreacted site is converted for good, if that were its only reaction. A product can fall back until its by-product leaves, or until a further step uses it up, which is assumed to take a second. Only the time that a site spends unreacted is counted, so a rate can exceed that step's. A reaction with no barrier, whose product lies below the bound molecule, is taken straight from the gas, with no wait as that molecule, so its rate is an upper limit. The rate includes the wait for a molecule, so it can't exceed the collisions, and methods that all reach that limit may still differ on the barrier. Tunnelling, other conformers and a weakly bound molecule's free gliding are left out, so the spread isn't the whole error. These are single steps on an ideal face, and not rates of growth.", "celsius": [150, 250, 350, 450], "gas_pressure_Pa": 10, "log10_collisions_with_a_site_per_second": [4.1, 4.1, 4.0, 4.0], "the_whole_molecule": {"vibrations": "calculated", "entropy_of_adsorption_J_per_mol_K_at_250_C_and_1_bar": -250, "desorption": {"log10_prefactor_per_second_at_250_C": 20.9, "arrhenius_activation_energy_eV_at_250_C": {"r²SCAN+rVV10": 1.17, "rev-vdW-DF2": 0.96, "optB88-vdW": 1.33}, "log10_rate_constant_per_second": {"r²SCAN+rVV10": [7.0, 9.7, 11.5, 12.7], "rev-vdW-DF2": [9.5, 11.7, "at once", "at once"], "optB88-vdW": [5.1, 8.1, 10.2, 11.6], "spread": [4.4, 3.6, null, null]}}, "log10_share_of_sites_taken_if_it_did_not_react": {"r²SCAN+rVV10": [-2.9, -5.6, -7.4, -8.8], "rev-vdW-DF2": [-5.4, -7.6, -9.1, -10.2], "optB88-vdW": [-1.0, -4.1, -6.1, -7.6], "spread": [4.4, 3.5, 3.0, 2.6]}}, "reactions": [{"equation": "O–H* + Hf(NEtMe)₄ → O–Hf(NEtMe)₃* + HNEtMe, with further changes of bonds", "note": "No barrier was found on the path to its product, so its rate is an upper limit.", "vibrations": "calculated", "log10_chance_that_a_colliding_molecule_reacts_before_it_leaves": {"r²SCAN+rVV10": [0.0, 0.0, 0.0, 0.0], "rev-vdW-DF2": [0.0, 0.0, 0.0, 0.0], "optB88-vdW": [0.0, 0.0, 0.0, 0.0], "spread": [0.0, 0.0, 0.0, 0.0]}, "log10_rate_per_site_per_second": {"r²SCAN+rVV10": [4.1, 4.1, 4.0, 4.0], "rev-vdW-DF2": [4.1, 4.1, 4.0, 4.0], "optB88-vdW": [4.1, 4.1, 4.0, 4.0], "spread": [0.0, 0.0, 0.0, 0.0]}}]}, "run_times": ["placing of the adsorbate's starts, by geometry alone: 28 s on 4 vCPUs (AMD EPYC).", "relaxations with a learned potential, and not DFT, 2 runs (245 atoms): 2 to 153 s each on one shared H100.", "anneals by molecular dynamics, and relaxations with a learned potential, and not DFT, 2 runs (232 to 245 atoms): 36 to 72 s each on one shared H100.", "search for poses with the learned potential PET-MAD-S 1.6.0 and D3 (245 atoms): 11,112 s on 16 vCPUs (AMD EPYC).", "r²SCAN+rVV10 relaxation, with the learned potential PET-MAD choosing the steps, 20 runs (196 to 245 atoms): 405 to 7,469 s each on 32 vCPUs (AMD EPYC, Intel Xeon).", "r²SCAN+rVV10 single point, with a search for lower electronic states, 4 runs (196 atoms): 1,204 to 3,914 s each on 32 vCPUs (AMD EPYC, Intel Xeon).", "r²SCAN+rVV10 relaxation of a molecule in the DFT code, with the learned potential PET-MAD choosing the steps (49 atoms): 53 s on 16 vCPUs (AMD EPYC).", "r²SCAN+rVV10 single point of a molecule in the DFT code, with a search for lower electronic states (49 atoms): 85 s on 16 vCPUs (AMD EPYC).", "a run of the DFT code that needed more memory, 9 runs (232 to 245 atoms): 772 to 2,703 s each on 32 vCPUs (AMD EPYC, Intel Xeon).", "r²SCAN+rVV10 single point, with a search for lower electronic states, 6 runs (232 to 245 atoms): 1,294 to 3,597 s each on 60 vCPUs (AMD EPYC, Intel Xeon).", "search for the step's paths with the learned potential PET-MAD and D3(BJ) (245 atoms): 13,176 s on 32 vCPUs (AMD EPYC).", "r²SCAN+rVV10 search for saddles and their ends in the DFT code, with the learned potential PET-MAD choosing the steps (245 atoms): 3,025 s on 32 vCPUs (Intel Xeon).", "r²SCAN+rVV10 relaxation of a molecule in the DFT code, with the learned potential PET-MAD choosing the steps (13 atoms): 24 s on 8 vCPUs (AMD EPYC).", "r²SCAN+rVV10 single point of a molecule in the DFT code, with a search for lower electronic states (13 atoms): 24 s on 8 vCPUs (AMD EPYC).", "rev-vdW-DF2 single point, with a search for lower electronic states, 4 runs (196 to 245 atoms): 777 to 2,026 s each on 32 vCPUs (AMD EPYC, Intel Xeon).", "optB88-vdW single point, with a search for lower electronic states (232 atoms): 917 s on 60 vCPUs (AMD EPYC).", "RPBE single point, with a search for lower electronic states, 4 runs (196 to 245 atoms): 720 to 1,253 s each on 32 vCPUs (AMD EPYC, Intel Xeon).", "rev-vdW-DF2 single point of a molecule in the DFT code, with a search for lower electronic states (49 atoms): 31 s on 16 vCPUs (AMD EPYC).", "optB88-vdW single point of a molecule in the DFT code, with a search for lower electronic states (49 atoms): 30 s on 16 vCPUs (AMD EPYC).", "RPBE single point of a molecule in the DFT code, with a search for lower electronic states (49 atoms): 24 s on 16 vCPUs (AMD EPYC).", "rev-vdW-DF2 single point of a molecule in the DFT code, with a search for lower electronic states (13 atoms): 18 s on 8 vCPUs (AMD EPYC).", "optB88-vdW single point of a molecule in the DFT code, with a search for lower electronic states (13 atoms): 19 s on 8 vCPUs (AMD EPYC).", "RPBE single point of a molecule in the DFT code, with a search for lower electronic states (13 atoms): 11 s on 8 vCPUs (AMD EPYC).", "optB88-vdW single point, with a search for lower electronic states, 3 runs (196 to 245 atoms): 1,063 to 5,736 s each on 32 vCPUs (AMD EPYC, Intel Xeon).", "rev-vdW-DF2 single points on 2 structures in the DFT code, with a search for lower electronic states (245 atoms): 4,520 s on 60 vCPUs (AMD EPYC).", "optB88-vdW single points on 2 structures in the DFT code, with a search for lower electronic states (245 atoms): 1,674 s on 60 vCPUs (AMD EPYC).", "RPBE single points on 2 structures in the DFT code, with a search for lower electronic states (245 atoms): 3,289 s on 32 vCPUs (AMD EPYC).", "r²SCAN+rVV10 force constants by finite differences in the DFT code, 20 runs (196 to 245 atoms): 1,570 to 12,443 s each on 32 vCPUs (AMD EPYC, Intel Xeon).", "r²SCAN+rVV10 force constants by finite differences in the DFT code, 2 runs (49 atoms): 1,281 to 1,302 s each on 16 vCPUs (AMD EPYC).", "r²SCAN+rVV10 force constants by finite differences in the DFT code (13 atoms): 307 s on 8 vCPUs (AMD EPYC)."]}